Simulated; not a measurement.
{"formula": "CH5N5O", "space_group": "Fdd2", "property": "Bader charges", "method": {"name": "r²SCAN+rVV10, with Bader's analysis of the density", "program": "our DFT code", "known_error": "In our tests on over 100 crystals, our DFT code's and VASP's mean charges of an element differed by 0.01 e in the median, and by about 0.3 e at most, in perchlorates, where our DFT code's match a calculation with all the electrons."}, "notes": ["Sites are numbered by element in the order of the structure's list, and are given only where an element's atoms differ by 0.05 e or more.", "A Bader charge is not an oxidation state: in a salt it's usually smaller, and in an alloy it also counts how the atoms share the space.", "Our own script averages the atoms' charges, and gives any maximum of the density on a bond between two like atoms of a non-metal or metalloid to those atoms.", "The remaining notes are on the crystal's structure and ground state.", "In a crystal of molecules, the gap in r²SCAN+rVV10 was typically 35 to 45% narrower than by G₀W₀ in our tests."], "structure": {"cell": {"a": 16.213, "b": 27.163, "c": 3.765}, "sites": [["C", "16b", 0.0151, 0.1425, 0], ["H", "16b", 0.0692, 0.2741, 0.5726], ["H", "16b", 0.0847, 0.2235, 0.8171], ["H", "16b", 0.0947, 0.0206, 0.5686], ["H", "16b", 0.1034, 0.4832, 0.714], ["H", "16b", 0.0962, 0.3801, 0.7783], ["O", "16b", 0.0199, 0.188, 0.0617], ["N", "16b", 0.0305, 0.4341, 0.5035], ["N", "16b", 0.037, 0.0679, 0.8221], ["N", "16b", 0.0455, 0.3882, 0.6179], ["N", "16b", 0.0674, 0.1138, 0.81], ["N", "16b", 0.1144, 0.2503, 0.6643]], "relaxed_in": "r²SCAN+rVV10", "starting_structure": "a calculated one from the Materials Cloud three-dimensional crystals database, as copied in the data set Massive Atomic Diversity"}, "values": {"mean_charges_e": {"C": 1.87, "H": 0.52, "O": -1.3, "N": -0.63}, "charges_of_unlike_sites_e": {"H1": 0.51, "H2": 0.53, "H3": 0.5, "H4": 0.49, "H5": 0.55, "N1": -0.14, "N2": -0.16, "N3": -0.87, "N4": -0.74, "N5": -1.24}, "mean_basin_volumes_Å3": {"C": 4.6, "H": 2.5, "O": 17.9, "N": 13.6}}, "ground_state": {"method": "r²SCAN+rVV10", "program": "our DFT code", "energy_above_hull_meV_per_atom": 155, "magnetic_order": "none"}, "run_times": {"this_property": ["Our DFT code, r²SCAN+rVV10 single point with Bader charges (48 atoms, 135 k-points): 18 s on 16 vCPUs (AMD EPYC)."]}}